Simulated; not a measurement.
{"formula": "La6As2P3Se", "space_group": "C2/m", "property": "phonon-limited electrical resistivity", "method": {"name": "Harmonic phonons and their coupling to the electrons by linear response in r²SCAN, without spin–orbit coupling, and then the Boltzmann equation, whose result our own script scales to the converged plasma energy", "program": "dft", "known_error": "In our tests it gave 0.35 to 1.6 times the measured resistivities of 37 compounds, and typically 0.85 times."}, "notes": ["As and P are ordered here on sites with like surroundings, over which a real sample may mix them at random. The resistivity is the ordered model's. Scattering by disorder is left out, and can far outweigh the phonons', so the disordered alloy's may be many times higher.", "The mesh of phonons stands for a supercell 11 Å wide. The electrons' smearing of 0.4 eV, with which the phonons were calculated, can hide a weak charge-density wave. For the sums over the Fermi surface, the phonons and their coupling were interpolated onto a much denser mesh.", "The resistivity that is given without an axis is the inverse of the conductivity's mean over directions, the mean free path is a mean too, and the plasma energy a root mean square.", "In our tests on 20 superconductors, λ in r²SCAN was typically 1.5 times the value inferred from experiment."], "caution": "Some of these results are doubtful; see the notes after them.", "values": {"resistivity_300K_microohm_cm": 28, "principal_resistivity_300K_microohm_cm": [27, 28, 29], "directions_of_principal_resistivity": ["along b", "at 16° to c", "at 3° to a"], "resistivity_rise_300K_percent_per_K": 0.37, "resistivity_77K_microohm_cm": 4.0, "resistivity_of_8nm_wire_along_best_of_three_axes_300K_microohm_cm": 69, "current_weighted_mean_free_path_300K_nm": 14, "drude_lifetime_300K_fs": 22, "electronic_thermal_conductivity_by_wiedemann_franz_300K_W_per_m_K": 26, "plasma_energy_eV": 2.8, "principal_plasma_energy_eV": [2.8, 2.9, 2.9], "directions_of_principal_plasma_energy": ["at 2° to a", "at 15° to c", "along b"], "root_mean_square_fermi_speed_1e6_m_per_s": 0.64, "states_of_both_spins_at_fermi_level_per_eV_per_atom": 0.21, "electron_phonon_coupling_lambda": 0.17, "transport_electron_phonon_coupling": 0.2, "phonon_energy_below_which_half_of_the_transport_coupling_lies_meV": 18, "phonon_energy_below_which_half_of_the_resistivity_at_77K_lies_meV": 16}, "structure": {"cell": {"a": 18.787, "b": 4.306, "c": 8.627, "beta": 103.37}, "sites": [["La", "4i", 0.166, 0, 0.086], ["La", "4i", 0.1699, 0, 0.5813], ["La", "4i", 0.4986, 0, 0.7593], ["As", "4i", 0.3346, 0, 0.1689], ["P", "2a", 0, 0, 0], ["P", "4i", 0.3345, 0, 0.6661], ["Se", "2c", 0, 0, 0.5]], "relaxed_in": "r²SCAN+rVV10", "starting_structure": "a calculated one from the Alexandria database"}, "ground_state": {"method": "r²SCAN+rVV10", "program": "dft", "energy_above_hull_meV_per_atom": 4, "magnetic_order": "none"}, "notes_on_the_results": {"notes": ["The values aren't for the structure given, but for the one to which it relaxes again in r²SCAN without dispersion forces, where its volume is 1.1% larger.", "In μΩ cm, the resistivity is 1207 times the transport coupling, λ_tr, over the square of the plasma energy in eV, times 0.95 for how fully 300 K excites the phonons, and times 0.98 for the rest: the current favours the states that scatter least, and the bands change within kT of the Fermi level. The rise with temperature and the value at 77 K are by Ziman's formula, which at 77 K lay 10 to 80% above the full Boltzmann equation in our tests.", "The wire is a square one along a, the best of three directions at right angles, whose walls scatter every electron diffusely. Wires in other directions may differ: in our two tests on cubic metals, they gave up to 7% more in NiAl, and about twice as much in ReO₃.", "The mean free path isn't scaled to the converged plasma energy, and its convergence with the mesh for the Fermi surface wasn't checked. With an eighth of the points on the mesh for the Fermi surface, the resistivity comes out 3% lower, and changes by up to 3% along single directions, and the wire's differs by 1%. The full mesh's density of states is within 3% of the converged one. The phonons' own mesh wasn't refined. At q = (0.5, 0.5, 0), q = (0.5, 0.5, −0.5), q = (1, 0, 0) and q = (1, 0, −0.5) in the reciprocal axes of the cell that is given, where a distortion would double the primitive cell, the phonons are merely interpolated, so an instability there could be missed."]}, "run_times": {"this_property": ["r²SCAN single point (12 atoms, 36 k-points): 13 s on 4 vCPUs (Intel Xeon).", "r²SCAN single point (12 atoms, 288 k-points): 17 s on 16 vCPUs (Intel Xeon).", "r²SCAN relaxation (12 atoms, 135 k-points, 4 steps): 19 s on 16 vCPUs (Intel Xeon).", "r²SCAN DFPT electron–phonon coupling with its ground state, Boltzmann resistivity and Eliashberg equations (12 atoms, 162 k-points, 6-point q-mesh, 3,072-point fine k- and q-mesh): 57 min on 60 vCPUs (Intel Xeon).", "Together these used 58 vCPU-hours."]}}